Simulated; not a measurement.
{"formula": "NaNiF3", "space_group": "Cmcm", "property": "effective masses", "method": {"name": "r²SCAN+U without spin–orbit coupling or phonons, as the bare bands' conductivity masses, averaged over each edge's carriers at 300 K", "program": "The DFT code and BoltzTraP2 26.3.1"}, "notes": ["A carrier's mass is the harmonic mean over directions.", "The distance to the next band is the least at one k-point, among the states within 0.1 eV of the edge.", "The moments are held in their order, which a real crystal may have lost at 300 K. Another order, even of nearly the same energy, can halve or double a heavy mass.", "Values are capped at 50 mₑ. A heavier mass is only rough, and the interpolation's noise can make it far too light.", "These masses can depend strongly on the U, and with the same U two codes differed by a quarter in one of our tests. Real carriers in such a crystal may hop as small polarons, which are left out.", "Coordinates of k are in the reciprocal axes of the conventional cell.", "The remaining notes are on the crystal's structure and ground state.", "The measured crystal that matches it was made under high pressure, and may be only metastable at normal pressure.", "A real form can lie above another if it is made at high pressure or temperature. DFT can also misrank two forms, as r²SCAN puts rutile above anatase, and hcp Co above bcc.", "In our tests on five chlorides and bromides, the gap in r²SCAN with a U was up to 1.5 eV too narrow. We have tested no fluoride, whose gap may be several eV too narrow.", "r²SCAN+U can choose the wrong magnetic order, or give one to a crystal that really has none."], "caution": "Some of these results are doubtful; see the notes after them.", "structure": {"cell": {"a": 3.007, "b": 9.968, "c": 7.353}, "sites": [["Na", "4c", 0, 0.2534, 0.25], ["Ni", "4a", 0, 0, 0], ["F", "4c", 0, 0.9233, 0.25], ["F", "8f", 0, 0.3707, 0.5586]], "relaxed_in": "r²SCAN+U (U = 2.4 eV on Ni)", "starting_structure": "a measured one from the Crystallography Open Database"}, "values": {"electron_mass_mₑ": 9.0, "electron_masses_by_direction_mₑ": {"along a": 4.5, "along b": 9.2, "along c": "over 50"}, "electron_density_of_states_mass_mₑ": 16, "effective_density_of_conduction_states_at_300_K_per_cm3": 1.7e+21, "conduction_bottom_at": "near k = (0.29, 1, 0.11)", "distance_to_the_next_conduction_band_of_its_spin_eV": 0.07, "hole_mass_mₑ": 7.6, "hole_masses_by_direction_mₑ": {"along c": 3.1, "along a": 17, "along b": "over 50"}, "hole_density_of_states_mass_mₑ": 14, "effective_density_of_valence_states_at_300_K_per_cm3": 1.3e+21, "valence_top_at": "zone-boundary point k = (0, 1, 0)", "distance_to_the_next_valence_band_of_its_spin_eV": 0.02}, "ground_state": {"method": "r²SCAN+U", "program": "dft", "energy_above_hull_meV_per_atom": 14, "magnetic_order": "antiferromagnetic"}, "notes_on_the_results": {"notes": ["Electrons, whose edge lies at a point near k = (0.29, 1, 0.11): 4.52 mₑ along a, 9.15 along b and 320 along c, with a harmonic mean of 9.00. Their density-of-states mass, with all bands and valleys, is 16.4 mₑ. At the edge's own wavevector, the next band of its spin lies 0.25 eV higher. Among the states within 0.1 eV of the edge, that vertical distance falls to about 0.07 eV.", "Holes, whose edge lies at the zone-boundary point k = (0, 1, 0): 3.07 mₑ along c, 16.6 along a and 99 along b, with a harmonic mean of 7.58. Their density-of-states mass, with all bands and valleys, is 14.1 mₑ. At the edge's own wavevector, the next band of its spin lies 0.21 eV lower. Among the states within 0.1 eV of the edge, that vertical distance falls to about 0.02 eV.", "HSE06 puts the valence top at Γ, so the holes' masses may differ from these.", "The remaining notes are on the crystal's structure and ground state.", "The crystal lies 14 meV per atom above another structure of this formula, a measured one (COD 1546377) in space group Pnma."], "on_the_method": {"known_error": "We have no test on magnets or on bands as narrow as its electrons' and holes', whose masses depend strongly on the functional and the U, and whose real carriers often hop as small polarons."}}, "run_times": {"this_property": ["r²SCAN+U single point with band energies, 5 runs (10 atoms, 400 k-points, spin-polarised): from 9 s (bands at 2 k-points) to 21 s (bands at 320 k-points) on 16 vCPUs (AMD EPYC), summing to 81 s.", "BoltzTraP2, band interpolation and Boltzmann transport (10 atoms, 14 bands, 391 irreducible k-points): 11 s on 4 vCPUs (Intel Xeon).", "Together these used 22 vCPU-minutes."]}}